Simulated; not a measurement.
{"formula": "C20H14I2N4O2", "space_group": "P-1", "property": "electric field gradients and quadrupole couplings", "method": {"name": "r²SCAN+rVV10", "program": "dft", "known_error": "In our tests on 74 crystals, 83 quadrupole couplings of various elements lay typically 10% from the measured ones, and within 25% four times in five, though small ones can be far off."}, "notes": ["The gradients are for atoms at rest. Vzz is the tensor's principal value of largest size. A coupling is the size of eQVzz/h, for the isotope's tabulated quadrupole moment Q (Stone, IAEA, INDC(NDS)-0833, 2021). A site's number counts its element's sites in the structure's order.", "Spin–orbit coupling is left out, which can move the gradients at and beside I. In our tests it moved some heavy elements' by next to nothing, and Bi's in Bi₂Se₃ by over half.", "Our tests had no ²H, and no ¹⁴N in a molecule. Where water or a CH₃, NH₃ or NH₄ group turns, a measured coupling is an average, and can be far smaller.", "The remaining notes are on the crystal's structure and ground state.", "In a crystal of molecules, the gap in r²SCAN+rVV10 was typically 35 to 45% narrower than by G₀W₀ in our tests.", "With spin–orbit coupling a gap in r²SCAN+rVV10 is usually too narrow, so it needn't be nearer the real one than the gap without."], "structure": {"cell": {"a": 5.224, "b": 8.311, "c": 11.634, "alpha": 77.99, "beta": 79.19, "gamma": 85.05}, "sites": [["C", "2i", 0.0005, 0.0331, 0.057], ["C", "2i", 0.097, 0.9544, 0.4894], ["C", "2i", 0.2789, 0.5733, 0.884], ["C", "2i", 0.2902, 0.8702, 0.7767], ["C", "2i", 0.3068, 0.8561, 0.4637], ["C", "2i", 0.3614, 0.3478, 0.2715], ["C", "2i", 0.3766, 0.6171, 0.1723], ["C", "2i", 0.3896, 0.4145, 0.9003], ["C", "2i", 0.4041, 0.6959, 0.7966], ["C", "2i", 0.4987, 0.767, 0.4367], ["H", "2i", 0.0968, 0.604, 0.9389], ["H", "2i", 0.1048, 0.8764, 0.7451], ["H", "2i", 0.2567, 0.2564, 0.3411], ["H", "2i", 0.2849, 0.7405, 0.1639], ["H", "2i", 0.3008, 0.3155, 0.9683], ["H", "2i", 0.3935, 0.9561, 0.9215], ["H", "2i", 0.4228, 0.9498, 0.7096], ["O", "2i", 0.2068, 0.0528, 0.0886], ["N", "2i", 0.2387, 0.9348, 0.8862], ["N", "2i", 0.2543, 0.5009, 0.2566], ["I", "2i", 0.1851, 0.3629, 0.6246]], "relaxed_in": "r²SCAN+rVV10", "starting_structure": "a measured one from the Crystallography Open Database"}, "values": {"sites": {"C1": {"Vzz_1e21_V_per_m2": 3.18, "asymmetry": 0.28}, "C2": {"Vzz_1e21_V_per_m2": -1.55, "asymmetry": 0.13}, "C3": {"Vzz_1e21_V_per_m2": 3.38, "asymmetry": 0.18}, "C4": {"Vzz_1e21_V_per_m2": 3.28, "asymmetry": 0.49}, "C5": {"Vzz_1e21_V_per_m2": -1.39, "asymmetry": 0.1}, "C6": {"Vzz_1e21_V_per_m2": 2.89, "asymmetry": 0.64}, "C7": {"Vzz_1e21_V_per_m2": 2.91, "asymmetry": 0.66}, "C8": {"Vzz_1e21_V_per_m2": 2.96, "asymmetry": 0.07}, "C9": {"Vzz_1e21_V_per_m2": 2.73, "asymmetry": 0.4}, "C10": {"Vzz_1e21_V_per_m2": -1.56, "asymmetry": 0.19}, "H1": {"Vzz_1e21_V_per_m2": 2.88, "asymmetry": 0.06, "isotope": "2H", "quadrupole_coupling_size_MHz": 0.199, "highest_NQR_line_MHz": 0.153}, "H2": {"Vzz_1e21_V_per_m2": 2.67, "asymmetry": 0.06, "isotope": "2H", "quadrupole_coupling_size_MHz": 0.184, "highest_NQR_line_MHz": 0.141}, "H3": {"Vzz_1e21_V_per_m2": 2.74, "asymmetry": 0.08, "isotope": "2H", "quadrupole_coupling_size_MHz": 0.189, "highest_NQR_line_MHz": 0.146}, "H4": {"Vzz_1e21_V_per_m2": 2.75, "asymmetry": 0.08, "isotope": "2H", "quadrupole_coupling_size_MHz": 0.19, "highest_NQR_line_MHz": 0.146}, "H5": {"Vzz_1e21_V_per_m2": 2.81, "asymmetry": 0.07, "isotope": "2H", "quadrupole_coupling_size_MHz": 0.194, "highest_NQR_line_MHz": 0.149}, "H6": {"Vzz_1e21_V_per_m2": 3.27, "asymmetry": 0.15, "isotope": "2H", "quadrupole_coupling_size_MHz": 0.226, "highest_NQR_line_MHz": 0.178}, "H7": {"Vzz_1e21_V_per_m2": 2.65, "asymmetry": 0.07, "isotope": "2H", "quadrupole_coupling_size_MHz": 0.183, "highest_NQR_line_MHz": 0.14}, "O": {"Vzz_1e21_V_per_m2": -13.9, "asymmetry": 0.4, "isotope": "17O", "quadrupole_coupling_size_MHz": 8.58, "highest_NQR_line_MHz": 2.5}, "N1": {"Vzz_1e21_V_per_m2": -6.35, "asymmetry": 0.4, "isotope": "14N", "quadrupole_coupling_size_MHz": 3.14, "highest_NQR_line_MHz": 2.67}, "N2": {"Vzz_1e21_V_per_m2": -8.59, "asymmetry": 0.3, "isotope": "14N", "quadrupole_coupling_size_MHz": 4.24, "highest_NQR_line_MHz": 3.51}, "I": {"Vzz_1e21_V_per_m2": 135, "asymmetry": 0.04, "Vzz_axis": "towards a neighbouring C", "isotope": "127I", "quadrupole_coupling_size_MHz": 2243, "highest_NQR_line_MHz": 673}}}, "ground_state": {"method": "r²SCAN+rVV10", "program": "dft", "energy_above_hull_meV_per_atom": 408, "magnetic_order": "none"}, "notes_on_the_results": {"notes": ["By Löwdin's projections, I's p orbital along the axis of Vzz holds 0.93 electrons, and the two across it 1.88 each on average. These counts move charge from anions to cations, so they compare only between sites with like neighbours, and to about 0.03 electron. In our tests such counts followed large changes of a gradient, but not always those of about 10%.", "The remaining notes are on the crystal's structure and ground state.", "Its volume ends 7% smaller than in the measured structure from which it began. The calculation leaves out thermal and zero-point expansion."]}, "run_times": {"this_property": ["r²SCAN+rVV10 single point with electric field gradients (42 atoms, 84 k-points): 21 s on 16 vCPUs (AMD EPYC).", "r²SCAN+rVV10 single point (42 atoms, 84 k-points): 32 s on 16 vCPUs (AMD EPYC).", "Together these used 14 vCPU-minutes."]}}